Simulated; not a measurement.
{"formula": "V6AuSb", "space_group": "Pm-3", "property": "Bader charges", "method": {"name": "r²SCAN, with Bader's analysis of the density", "program": "our DFT code", "known_error": "In our tests on over 100 crystals, our DFT code's and VASP's mean charges of an element differed by 0.01 e in the median, and by about 0.3 e at most, in perchlorates, where our DFT code's match a calculation with all the electrons."}, "notes": ["A Bader charge is not an oxidation state: in a salt it's usually smaller, and in an alloy it also counts how the atoms share the space.", "Our own script averages the atoms' charges, and gives any maximum of the density on a bond between two like atoms of a non-metal or metalloid to those atoms.", "Electrons between the atoms, as in an electride, count as an atom's unless the density has a maximum there.", "The values leave out spin–orbit coupling.", "The remaining notes are on the crystal's structure and ground state.", "r²SCAN can give a metal moments that are too large, or that the real one lacks, and can choose the wrong order."], "caution": "The crystal's structure or ground state is in some doubt; see the notes after the results.", "values": {"mean_charges_e": {"V": 0.57, "Au": -1.97, "Sb": -1.43}, "mean_basin_volumes_Å3": {"V": 12.4, "Au": 23.2, "Sb": 23.7}}, "structure": {"cell": {"a": 4.949}, "sites": [["V", "6f", 0.247, 0, 0.5], ["Au", "1a", 0, 0, 0], ["Sb", "1b", 0.5, 0.5, 0.5]], "relaxed_in": "r²SCAN", "starting_structure": "a calculated one from the Open Quantum Materials Database"}, "ground_state": {"method": "r²SCAN", "program": "our DFT code", "energy_above_hull_meV_per_atom": 22, "magnetic_order": "antiferromagnetic"}, "notes_on_the_results": {"notes": ["The remaining notes are on the crystal's structure and ground state.", "In its magnetic order, a distortion strains the crystal by up to 1.0% and shifts atoms by up to 0.04 Å, which is averaged out in the structure that is given."]}, "run_times": {"this_property": ["Our DFT code, r²SCAN single point with Bader charges (8 atoms, 686 k-points, spin-polarised): 59 s on 16 vCPUs (AMD EPYC)."]}}